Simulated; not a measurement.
{"formula": "Sr2GeO4", "space_group": "P2_1/c", "property": "surface energy and band edges", "of": {"face": "(0 0 1)", "termination": "SrO, with O at 0.57 Å beneath it as cut"}, "method": {"name": "r²SCAN on a slab, with HSE06 for the band edges that are marked so", "program": "dft", "known_error": "In our tests on ten faces, ionisation energies were on average 0.4 eV off in HSE06 and 0.8 in r²SCAN, and up to 1.1 and 1.7 too low (MgO), and seven faces' affinities 0.3 and 0.4 eV off on average, and up to 0.9 and 1.2; the surface energy is untested."}, "notes": ["The band edges are the crystal's own, and leave out the face's states in the gap.", "The cut breaks 19.0 Sr–O (2.53 to 2.66 Å) bonds per nm², for the two new faces together.", "The slab is bare and stoichiometric. A learned potential (PET-OMat) chose its cut and starting positions, from which r²SCAN relaxed it, with its middle held. A reconstruction may have been missed.", "The remaining notes are on the crystal's structure and ground state.", "The gap in r²SCAN is typically 20 to 30% too narrow, by our tests."], "values": {"surface_energy_J_per_m2": 0.83, "ionisation_energy_eV": 4.68, "electron_affinity_eV": 0.18, "ionisation_energy_hse06_eV": 5.45, "electron_affinity_hse06_eV": -0.07, "gap_at_face_eV": 3.94, "empty_surface_states_below_conduction_bottom_eV": 0.56, "tensile_surface_stress_averaged_over_directions_N_per_m": 0.4, "outer_atoms_move_out_from_slab_middle_A": {"O": -0.32, "Sr": -0.19}}, "structure": {"cell": {"a": 5.844, "b": 7.218, "c": 11.096, "beta": 116.92}, "sites": [["Sr", "4e", 0.0193, 0.0028, 0.3002], ["Sr", "4e", 0.2994, 0.6535, 0.571], ["Ge", "4e", 0.347, 0.217, 0.5821], ["O", "4e", 0.1437, 0.1693, 0.138], ["O", "4e", 0.2653, 0.1709, 0.9253], ["O", "4e", 0.2753, 0.5176, 0.061], ["O", "4e", 0.3269, 0.7472, 0.3081]], "relaxed_in": "r²SCAN", "starting_structure": "a calculated one from the Materials Project", "slab": {"atoms": 84, "thickness_A": 29.7, "surface_cell": {"a": 5.84, "b": 7.22, "gamma": 90.0}}}, "ground_state": {"method": "r²SCAN", "program": "dft", "energy_above_hull_meV_per_atom": 0, "magnetic_order": "none"}, "run_times": {"this_property": ["The learned potential PET-OMat, first guess at the structure, which DFT may not use (28 atoms): 8 s on 4 vCPUs (Intel Xeon).", "The learned potential PET-OMat, screening and relaxations of candidate slabs, 4 runs (at most 128 atoms): from 1.8 min (1 face) to 14 min (14 faces) on 16 vCPUs, summing to 23 min.", "r²SCAN relaxation in a fixed cell, 6 runs (cell with vacuum): from 3.1 min (56 atoms, 9 k-points, 7 steps) to 11 min (84 atoms, 6 k-points, 8 steps) on 16 vCPUs, summing to 32 min.", "r²SCAN single point, 10 runs: from 10 s (28 atoms, 48 k-points) to 2.5 min (84 atoms, 8 k-points, cell with vacuum) on 16 vCPUs (AMD EPYC), summing to 8.8 min.", "r²SCAN single point, 2 runs (28 atoms): 17 s (36 k-points) and 27 s (40 k-points) on 4 vCPUs (AMD EPYC).", "r²SCAN single point with band energies, 3 runs (84 atoms, bands at 22 k-points, cell with vacuum): from 2.7 min to 5.5 min (both of those: 12 k-points) on 16 vCPUs (AMD EPYC), summing to 12 min.", "r²SCAN single point with band energies, 2 runs (28 atoms, bands at 1 k-point): 20 s (18 k-points) and 24 s (24 k-points) on 4 vCPUs (AMD EPYC).", "HSE06 single point with band energies (28 atoms, 18 k-points, bands at 1 k-point): 1.8 min on 16 vCPUs (AMD EPYC).", "HSE06 single point, 3 runs (56 atoms, cell with vacuum): from 8.0 min (3 k-points) to 23 min (6 k-points) on 16 vCPUs (AMD EPYC), summing to 50 min.", "Together these used 34 vCPU-hours.", "These runs were for 3 cuts of its faces together."]}}